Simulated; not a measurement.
{"formula": "BaMnO3", "space_group": "R-3m", "property": "band gap", "method": {"name": "HSE06, without phonons or spin–orbit coupling", "program": "dft", "known_error": "In our tests on 44 magnetic insulators of 3d metals, HSE06 missed the measured gap, mostly an edge of absorption, by 0.7 eV on average, and was usually too wide."}, "notes": ["Whether the gap is direct is judged in the zone of the magnetic cell, which is twice as large as the crystal's primitive cell and folds its bands.", "Excitations within a partly filled d shell can absorb light far below this gap.", "The remaining notes are on the crystal's structure and ground state.", "A crystal with this formula and space group has been made, but this one began from another, predicted structure, and needn't have the same arrangement of atoms.", "r²SCAN+U can choose the wrong magnetic order, or give one to a crystal that really has none."], "structure": {"cell": {"a": 5.689, "c": 35.466}, "sites": [["Ba", "3a", 0, 0, 0], ["Ba", "6c", 0, 0, 0.1337], ["Ba", "6c", 0, 0, 0.2654], ["Mn", "3b", 0, 0, 0.5], ["Mn", "6c", 0, 0, 0.3614], ["Mn", "6c", 0, 0, 0.4312], ["O", "9e", 0.5, 0, 0], ["O", "18h", 0.1464, 0.8536, 0.6028], ["O", "18h", 0.1489, 0.8511, 0.466]], "relaxed_in": "r²SCAN+U (U = 1.7 eV on Mn)", "starting_structure": "a calculated one from the Materials Project"}, "values": {"band_gap_eV": 3.55, "gap_type": "indirect", "least_direct_gap_eV": 3.59, "sizes_of_the_largest_moments_within_atomic_spheres_μB": {"Mn": 2.62}}, "measured": ["Measured on BaMnO3 (hexagonal, P63/mmc): ordered moment 3 μB (for Mn, 1.8 K).", "Measured on BaMnO3 (P63/mmc): ordered moment 1.31 μB (for Mn, 1.7 K, neutron powder diffraction)."], "ground_state": {"method": "r²SCAN+U", "program": "dft", "energy_above_hull_meV_per_atom": 0, "band_gap_eV": 2.36, "magnetic_order": "antiferromagnetic"}, "run_times": {"this_property": ["HSE06 single point with band energies (50 atoms, 16 k-points, bands at 5 k-points, spin-polarised): 1.8 min on 32 vCPUs (AMD EPYC)."]}}